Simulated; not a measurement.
{"formula": "GdGaGe2O7", "space_group": "P2_1/c", "property": "band gap", "method": {"name": "HSE06, without phonons or spin–orbit coupling", "program": "dft", "known_error": "In our tests on crystals other than halides to which it gave 4 to 6 eV, HSE06 missed 14 measured band gaps by 0.4 eV on average, nearly always too narrow, and 28 edges of absorption by as much, either way."}, "notes": ["The least direct gap is taken within one spin.", "HSE06 with spin–orbit coupling isn't set up here for magnets.", "Coordinates of k are in the reciprocal axes of the conventional cell.", "The remaining notes are on the crystal's structure and ground state.", "r²SCAN can choose the wrong magnetic order, or give one to a crystal that really has none."], "caution": "The crystal's structure or ground state is in some doubt; see the notes after the results.", "structure": {"cell": {"a": 7.182, "b": 6.57, "c": 12.785, "beta": 117.65}, "sites": [["Gd", "4e", 0.2397, 0.1454, 0.4739], ["Ga", "4e", 0.2112, 0.1004, 0.7309], ["Ge", "4e", 0.2162, 0.6576, 0.4579], ["Ge", "4e", 0.2997, 0.5888, 0.7223], ["O", "4e", 0.011, 0.6616, 0.9231], ["O", "4e", 0.1509, 0.6881, 0.1868], ["O", "4e", 0.2103, 0.0526, 0.8736], ["O", "4e", 0.2172, 0.1109, 0.2805], ["O", "4e", 0.2557, 0.5008, 0.5793], ["O", "4e", 0.4115, 0.6726, 0.9801], ["O", "4e", 0.4286, 0.1225, 0.6903]], "relaxed_in": "r²SCAN", "starting_structure": "a calculated one from the Materials Project"}, "values": {"band_gap_eV": 4.97, "gap_type": "indirect", "valence_top_at": "zone-boundary point k = (0.5, 0, −0.5)", "conduction_bottom_at": "Γ", "least_direct_gap_eV": 5.1, "least_direct_gap_at": "Γ", "band_gap_with_spin_orbit_eV": null}, "ground_state": {"method": "r²SCAN", "program": "dft", "energy_above_hull_meV_per_atom": 2, "band_gap_eV": 3.78, "magnetic_order": "ferromagnetic", "kind_of_order_is_decided_in_this_method": false}, "notes_on_the_results": {"notes": ["Both edges belong to the majority spin.", "The remaining notes are on the crystal's structure and ground state.", "The magnetic order is undecided, since the lowest states are too close to rank with confidence."]}, "run_times": {"this_property": ["HSE06 single point with band energies (44 atoms, 12 k-points, bands at 7 k-points, spin-polarised): 1.9 min on 32 vCPUs (Intel Xeon)."]}}